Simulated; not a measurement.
{"formula": "CoRuAs4", "space_group": "P2/m", "property": "Bader charges", "method": {"name": "r²SCAN, with Bader's analysis of the density", "program": "our DFT code", "known_error": "In our tests on over 100 crystals, our DFT code's and VASP's mean charges of an element differed by 0.01 e in the median, and by about 0.3 e at most, in perchlorates, where our DFT code's match a calculation with all the electrons."}, "notes": ["A Bader charge is not an oxidation state: in a salt it's usually smaller, and in an alloy it also counts how the atoms share the space.", "Our own script averages the atoms' charges, and gives any maximum of the density on a bond between two like atoms of a non-metal or metalloid to those atoms.", "The remaining notes are on the crystal's structure and ground state.", "r²SCAN puts the magnetic metals Cr, Fe and Co too low in energy beside many of their compounds, so one that has been made can seem unstable, most of all where that element is among its competing phases.", "r²SCAN can choose the wrong magnetic order, or give one to a crystal that really has none."], "caution": "The crystal's structure or ground state is in some doubt; see the notes after the results.", "values": {"mean_charges_e": {"Co": 0.17, "Ru": 0.03, "As": -0.05}, "mean_basin_volumes_Å3": {"Co": 11.0, "Ru": 15.5, "As": 17.5}}, "structure": {"cell": {"a": 5.271, "b": 3.033, "c": 6.041, "beta": 90.08}, "sites": [["Co", "1a", 0, 0, 0], ["Ru", "1h", 0.5, 0.5, 0.5], ["As", "2m", 0.1692, 0, 0.641], ["As", "2n", 0.3132, 0.5, 0.1271]], "relaxed_in": "r²SCAN", "starting_structure": "a calculated one, made by putting other elements into a structure from the Materials Project or the Crystallography Open Database and relaxing it with the learned potential PET-OMat"}, "ground_state": {"method": "r²SCAN", "program": "our DFT code", "energy_above_hull_meV_per_atom": 21, "magnetic_order": "antiferromagnetic"}, "notes_on_the_results": {"notes": ["The remaining notes are on the crystal's structure and ground state.", "In r²SCAN, a gap as narrow as this crystal's is often half the real one, or less."]}, "run_times": {"this_property": ["Our DFT code, r²SCAN single point with Bader charges (12 atoms, 432 k-points, spin-polarised): 80 s on 16 vCPUs (AMD EPYC)."]}}